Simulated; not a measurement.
{"formula": "LiSrN", "space_group": "P4_2/mmc", "property": "orbital make-up of the electronic states", "method": {"name": "r²SCAN, with Löwdin's projections of the states", "program": "our DFT code", "known_error": "In our tests on 61 crystals, our DFT code and VASP agreed within 0.05 eV on a centre and 1 point on a share nine times in ten, but another choice of orbitals often changes a share by 10 to 60% of itself, and typically moves a centre by 0.1 eV, or by 0.3 for an early metal's d and 0.7 for a metal's p."}, "notes": ["Our DFT code projects the states on free atoms' orbitals, made orthogonal by Löwdin's method, and our own script averages over energy, so counts and shares are approximate.", "A shell's centre is the mean energy of the middle 80% of its filled states, over all its element's atoms, and its marks are the means around their 10% and 90% points. Its count includes its share of the bonds, so a formally empty shell has one too.", "What a shell has below the lowest energy that is counted, as in the 2s bands of N, O and F, is left out, so its count can be short.", "Energies are from the valence-band top, and states are counted down to −12 eV. A shell may have gaps between its marks, so its centre is a mean and needn't be a level. Weight in a distant band can pull a mark far out, and the centre too.", "The shares of the highest filled and the lowest empty state are means over any states that are degenerate with them. Those within 0.3 eV can differ, since a flatter band nearby can outweigh that state.", "The empty d shell of Sr is projected on for the shares, and not for the counts.", "The d shell of Sr is wide enough to take in part of the neighbours' states, so its weight in the filled states can be too high."], "caution": "Some of these results are doubtful; see the notes after them.", "values": {"filled_shells": {"N 2p": {"electrons_per_atom": 4.8, "centre_eV": -1.02, "lower_mark_eV": -1.7, "upper_mark_eV": -0.5}}, "shares_within_0.3_eV_of_the_valence_band_top_percent": {"N 2p": 88, "Sr 4d": 4, "the rest": 7}, "shares_within_0.3_eV_of_the_conduction_band_bottom_percent": {"Sr 4d": 12, "N 2p": 6, "the rest": 82}, "shares_of_the_highest_filled_state_percent": {"N 2p": 91, "Sr 4d": 2, "the rest": 6}, "shares_of_the_lowest_empty_state_percent": {"Sr 4d": 10, "the rest": 90}}, "structure": {"cell": {"a": 3.911, "c": 7.059}, "sites": [["Li", "2a", 0, 0, 0], ["Sr", "2f", 0.5, 0.5, 0.25], ["N", "2c", 0, 0.5, 0]], "relaxed_in": "r²SCAN", "starting_structure": "a calculated one from the Materials Project"}, "ground_state": {"method": "r²SCAN", "program": "our DFT code", "energy_above_hull_meV_per_atom": 0, "magnetic_order": "none"}, "notes_on_the_results": {"notes": ["The rest of the states lies in shells that aren't named, such as most elements' outer s, or in no orbital, as between the atoms. At the conduction-band bottom it is so large that the named shells are a poor description. Most metals' empty p shells aren't projected on, so their neighbours' counts and shares take in part of that weight.", "The remaining notes are on the crystal's structure and ground state.", "At its size, the gap in r²SCAN is typically 20 to 40% too narrow, by our tests, and can be under half the real one."]}, "run_times": {"this_property": ["Our DFT code, r²SCAN single point with density of states, 2 runs (6 atoms, 256 k-points, 1,568-point k-mesh for the density of states): 15 s each on 4 vCPUs (AMD EPYC).", "Of these, the runs added for the analysis of the shells (methods run: r²SCAN) used 60 vCPU-seconds.", "Of these, the runs added for the analysis of the band edges (methods run: r²SCAN) used 60 vCPU-seconds.", "A calculation may also rest on runs that weren't added for it."]}}